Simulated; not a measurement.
{"series": "The B step (close-packed, with a triangular microfacet) on NiSi₂(111)", "what_changes": "the terraces' width", "about": "These values are gathered from the members' own records, and the series may have further members that aren't given here. A pair of members is compared in the methods that have both. The methods disagree on it if two put it in opposite orders, each by more than any stated margin, and it's otherwise too close to tell if one is within that margin. Signs are counted likewise. A percentage is null where the mean size is within the margin. Agreement between methods doesn't show that they're right.", "quantities": [{"quantity": "the step's energy, in meV/Å, with its lowest ending and the chemical potentials midway", "methods_and_checks": ["Single points in VASP on PBEsol's structures, each stretched to the method's own bulk lattice, at 0 K and with no reconstruction. The slabs are about 18 Å thick, with 0.3 eV of smearing. The method missed our check against 13 measured step energies: r²SCAN+rVV10 was within 20% on Cu, Ag, Pt and Pb, but far off on TiN(111) and Nb(110). Its dipoles were 28% and 76% under two measured ones."], "members": [{"member": "4.4 Å, on (110)", "r²SCAN+rVV10": 107.8, "PBEsol": 108.6, "RPBE": 74.2, "LDA": 116.6}, {"member": "7.7 Å, on (331)", "r²SCAN+rVV10": 109.5, "PBEsol": 111.2, "RPBE": 83.7, "LDA": 117.1}, {"member": "11.0 Å, on (221)", "r²SCAN+rVV10": 93.5, "PBEsol": 97.4, "RPBE": 71.0, "LDA": 102.8}, {"member": "14.3 Å, on (553)", "note": "Of the first ending: A numerical check moves PBEsol's 377 meV by 40 meV, so the values may be off by about as much. The thinner slab moves PBEsol's dipole of -0.141 debye by 0.039, so the dipoles are only rough.", "r²SCAN+rVV10": 95.6, "PBEsol": 99.0, "RPBE": 71.5, "LDA": 104.6}], "agreement": {"margin": 3.0, "all methods": {"on_each_member's_sign": {"agree": 4, "disagree": 0}, "on_each_pair's_order": {"agree": 3, "disagree": 0, "too_close_to_tell": 3}}, "PBEsol against r²SCAN+rVV10": {"on_each_member's_sign": {"agree": 4, "disagree": 0}, "on_each_pair's_order": {"agree": 4, "disagree": 0, "too_close_to_tell": 2}, "mean_difference": 2.45, "mean_absolute_difference_as_percent_of_the_mean_size": 2.4, "mean_absolute_difference_in_changes_between_members_as_percent_of_their_mean_size": 18.3}, "RPBE against r²SCAN+rVV10": {"on_each_member's_sign": {"agree": 4, "disagree": 0}, "on_each_pair's_order": {"agree": 3, "disagree": 0, "too_close_to_tell": 3}, "mean_difference": -26.5, "mean_absolute_difference_as_percent_of_the_mean_size": 26.1, "mean_absolute_difference_in_changes_between_members_as_percent_of_their_mean_size": 58.1}, "LDA against r²SCAN+rVV10": {"on_each_member's_sign": {"agree": 4, "disagree": 0}, "on_each_pair's_order": {"agree": 4, "disagree": 0, "too_close_to_tell": 2}, "mean_difference": 8.67, "mean_absolute_difference_as_percent_of_the_mean_size": 8.5, "mean_absolute_difference_in_changes_between_members_as_percent_of_their_mean_size": 8.8}}}, {"quantity": "the step's dipole, in debye for each period, with its lowest ending and the chemical potentials midway", "methods_and_checks": ["Single points in VASP on PBEsol's structures, each stretched to the method's own bulk lattice, at 0 K and with no reconstruction. The slabs are about 18 Å thick, with 0.3 eV of smearing. The method missed our check against 13 measured step energies: r²SCAN+rVV10 was within 20% on Cu, Ag, Pt and Pb, but far off on TiN(111) and Nb(110). Its dipoles were 28% and 76% under two measured ones."], "members": [{"member": "4.4 Å, on (110)", "r²SCAN+rVV10": 0.003, "PBEsol": -0.047, "RPBE": -0.023, "LDA": -0.062}, {"member": "7.7 Å, on (331)", "r²SCAN+rVV10": -0.125, "PBEsol": -0.138, "RPBE": -0.094, "LDA": -0.154}, {"member": "11.0 Å, on (221)", "r²SCAN+rVV10": -0.139, "PBEsol": -0.152, "RPBE": -0.118, "LDA": -0.167}, {"member": "14.3 Å, on (553)", "note": "Of the first ending: A numerical check moves PBEsol's 377 meV by 40 meV, so the values may be off by about as much. The thinner slab moves PBEsol's dipole of -0.141 debye by 0.039, so the dipoles are only rough.", "r²SCAN+rVV10": -0.129, "PBEsol": -0.141, "RPBE": -0.102, "LDA": -0.156}], "agreement": {"margin": 0.02, "all methods": {"on_each_member's_sign": {"agree": 3, "disagree": 0, "too_close_to_tell": 1}, "on_each_pair's_order": {"agree": 3, "disagree": 0, "too_close_to_tell": 3}}, "PBEsol against r²SCAN+rVV10": {"on_each_member's_sign": {"agree": 3, "disagree": 0, "too_close_to_tell": 1}, "on_each_pair's_order": {"agree": 3, "disagree": 0, "too_close_to_tell": 3}, "mean_difference": -0.022, "mean_absolute_difference_as_percent_of_the_mean_size": 22.2, "mean_absolute_difference_in_changes_between_members_as_percent_of_their_mean_size": 26.5}, "RPBE against r²SCAN+rVV10": {"on_each_member's_sign": {"agree": 3, "disagree": 0, "too_close_to_tell": 1}, "on_each_pair's_order": {"agree": 3, "disagree": 0, "too_close_to_tell": 3}, "mean_difference": 0.0133, "mean_absolute_difference_as_percent_of_the_mean_size": 26.5, "mean_absolute_difference_in_changes_between_members_as_percent_of_their_mean_size": 41.2}, "LDA against r²SCAN+rVV10": {"on_each_member's_sign": {"agree": 3, "disagree": 0, "too_close_to_tell": 1}, "on_each_pair's_order": {"agree": 3, "disagree": 0, "too_close_to_tell": 3}, "mean_difference": -0.0372, "mean_absolute_difference_as_percent_of_the_mean_size": 37.6, "mean_absolute_difference_in_changes_between_members_as_percent_of_their_mean_size": 26.7}}}]}